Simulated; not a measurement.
{"formula": "KNaPdF6", "space_group": "P312", "property": "relaxed structure and formation energy", "method": {"name": "r²SCAN", "program": "dft", "known_error": "On oxides and halides in our tests, it missed measured formation enthalpies by 0.07 eV per atom and volumes by 1% on average. Its competing phases and elements may have used any of our builds. Put on one zero, their energies agreed within 0.13 meV per atom in nine of ten, but about one magnetic run in fifty ended in another state."}, "notes": ["A learned potential took the relaxation's first steps, and DFT finished it. No distortion of lower symmetry was looked for, except any that an order of spins or orbitals brings, so the crystal may be unstable against one.", "The hull is built from a list of measured and predicted phases of these elements, in the same method. Most of those were relaxed by a learned potential and then loosely by DFT, which in a few left the potential's cell as it was.", "In our tests the cohesive energies of 22 transition metals missed by 0.4 eV per atom on average, and a compound carries its elements' errors in proportion.", "The formation energy is relative to bcc K, bcc Na, fcc Pd (ferromagnetic in r²SCAN, unlike the real metal; the moments lower that metal by about 10 meV per Pd atom) and F₂ molecules.", "Our list of phases has no other structure of this formula, so none was compared.", "In our tests on compounds of Rh, Ir, Pd, Pt or Au with oxygen or a halogen, the gap in r²SCAN was typically 30 to 50% narrower than HSE06's, which may itself be too wide."], "values": {"formation_energy_eV_per_atom": -2.276, "energy_above_hull_meV_per_atom": 20, "cohesive_energy_eV_per_atom": 3.53, "band_gap_eV": 2.86, "gap_is_direct": true, "least_direct_gap_eV": 2.86, "density_g_per_cm3": 3.11, "volume_Å3_per_atom": 16.74, "magnetic_order": "none", "dimensions_of_bonding": 3, "is_polar": false, "nearest_neighbours_Å": {"Pd–F": 1.92, "Na–F": 2.29, "K–F": 2.65}, "neighbours": {"K": "6 F at 2.65 Å [KF₆ octahedron, angles 85 to 102°]", "Na": "6 F at 2.29 Å [NaF₆ octahedron, angles 71 to 99°]", "Pd": "6 F at 1.92 Å [PdF₆ octahedron]", "F": "1 Pd at 1.92 Å, 1 Na at 2.29 Å and 1 K at 2.65 Å"}, "shortest_distances_of_other_pairs_Å": {"Na–Pd": 3.25}, "lowest_mixture_of_other_formulas": [{"formula": "K2PdF6", "space_group": "P-3m1", "share_of_atoms": 0.5, "formation_energy_eV_per_atom": -2.335, "structure_is_from": "the Materials Project"}, {"formula": "Na2PdF6", "space_group": "P321", "share_of_atoms": 0.5, "formation_energy_eV_per_atom": -2.256, "structure_is_from": "the Materials Project"}], "energy_above_that_mixture_meV_per_atom": 20}, "structure": {"cell": {"a": 5.629, "c": 5.488}, "sites": [["K", "1a", 0, 0, 0], ["Na", "1d", "1/3", "2/3", 0.5], ["Pd", "1f", "2/3", "1/3", 0.5], ["F", "6l", 0.3895, 0.0487, 0.6978]], "relaxed_in": "r²SCAN", "before_relaxation": {"source": "a calculated one from the Alexandria database", "space_group": "P312", "cell": {"a": 5.757, "c": 5.479}, "sites": [["K", "1a", 0, 0, 0], ["Na", "1d", "1/3", "2/3", 0.5], ["Pd", "1f", "2/3", "1/3", 0.5], ["F", "6l", 0.3907, 0.0486, 0.7012]]}}, "notes_on_the_results": {"notes": ["Through its 6 F, Na shares edges with 3 Pd. Through its 6 F, Pd shares edges with 3 Na. That count leaves out K.", "No moments survive from a start with parallel spins.", "The band gap is direct, at L."]}, "run_times": {"relaxation_and_ground_state": ["The learned potential PET-MAD, first guess at the structure, which DFT may not use (9 atoms): 10 s on 4 vCPUs (AMD EPYC).", "r²SCAN single point, 2 runs (9 atoms): 9 s (7×7×7 k-mesh) and 11 s (4×4×4 k-mesh, spin-polarised) on 4 vCPUs.", "r²SCAN relaxation (9 atoms, 4×4×4 k-mesh, 5 steps): 6 s on 4 vCPUs (AMD EPYC).", "r²SCAN single point with band energies, 2 runs (9 atoms, 80 k-points): 11 s (bands at 18 k-points) and 20 s (bands at 67 k-points) on 4 vCPUs (Intel Xeon).", "Together these used 4.5 vCPU-minutes."]}}